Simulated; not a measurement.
{"formula": "Mg2Al4Si5O18", "space_group": "Cccm", "property": "elastic stiffness", "method": {"name": "r²SCAN, from the stresses under strains of about 1% with the atoms relaxed, at 0 K", "program": "dft", "known_error": "In our tests of r²SCAN on semiconductors and insulators without moments, the bulk modulus was typically 6% from the measured one (167 crystals), and the shear modulus 4%, mostly too high (57)."}, "notes": ["The constants are the independent ones, in Voigt's notation, with x along a and y in the plane of a and b.", "The first three moduli are a polycrystal's, as Hill's means of Reuss's and Voigt's bounds, and they give the sound speeds and the Debye temperature. The hydrostatic bulk modulus is a single crystal's, in the limit of zero pressure. The minimum conductivity is Cahill's estimate of what vibrations alone would carry in the same solid fully disordered, at high temperature, and isn't the crystal's.", "An elastically stable crystal can still have unstable vibrations.", "The remaining notes are on the crystal's structure and ground state.", "The gap in r²SCAN is typically 20 to 30% too narrow, by our tests."], "caution": "The crystal's structure or ground state is in some doubt; see the notes after the results.", "structure": {"cell": {"a": 9.721, "b": 17.09, "c": 9.37}, "sites": [["Mg", "8h", 0, 0.1624, 0.25], ["Al", "8k", 0.25, 0.25, 0.25], ["Al", "8l", 0.1916, 0.0508, 0], ["Si", "4a", 0, 0, 0.25], ["Si", "8l", 0.0781, 0.3071, 0], ["Si", "8l", 0.2381, 0.6355, 0], ["O", "8l", 0.0797, 0.6648, 0], ["O", "8l", 0.1851, 0.3774, 0], ["O", "8l", 0.2499, 0.5435, 0], ["O", "16m", 0.0836, 0.0625, 0.1511], ["O", "16m", 0.1028, 0.2524, 0.1413], ["O", "16m", 0.189, 0.1737, 0.3584]], "relaxed_in": "r²SCAN", "starting_structure": "a calculated one from the Materials Project"}, "values": {"bulk_modulus_GPa": 133, "shear_modulus_GPa": 54.4, "young_modulus_GPa": 144, "poisson_ratio": 0.32, "elastically_stable": true, "elastic_constants_GPa": {"C11": 212, "C12": 97.6, "C13": 98.1, "C22": 218, "C23": 93.2, "C33": 190, "C44": 46.6, "C55": 52.2, "C66": 64.9}, "density_g_per_cm3": 2.5, "hydrostatic_bulk_modulus_GPa": 133, "bulk_modulus_bounds_GPa": [133, 133], "shear_modulus_bounds_GPa": [54.1, 54.8], "universal_anisotropy_index": 0.07, "bulk_over_shear_modulus": 2.44, "young_moduli_along_x_y_z_GPa": [147, 157, 132], "linear_compressibilities_along_x_y_z_per_TPa": [2.3, 2.3, 2.94], "longitudinal_sound_speed_km_per_s": 9.07, "transverse_sound_speed_km_per_s": 4.67, "mean_sound_speed_km_per_s": 5.23, "debye_temperature_K": 655, "minimum_lattice_thermal_conductivity_W_per_m_K": 1.8}, "measured": ["Measured: Poisson's ratio 0.3 (cordierite).", "Measured: Poisson's ratio 0.31 (cordierite, ceramic, 296 K).", "Measured: Young's modulus 120 GPa (cordierite, ceramic).", "Measured: Young's modulus 130 GPa (cordierite, ceramic).", "Measured: Young's modulus 132 GPa (cordierite).", "Measured on Mg2Al4Si5O18 (cordierite): bulk modulus 117 GPa (ceramic, derived from measured Young's and shear moduli, 97% dense, resonance).", "Measured: density 2.57 g/cm³ (cordierite).", "Measured: density 2.51 g/cm³ (cordierite, synthetic, X-ray density).", "Measured: density 2.51 g/cm³ (cordierite).", "Measured: shear modulus 45 GPa (cordierite, ceramic).", "Measured: shear modulus 54 GPa (cordierite)."], "ground_state": {"method": "r²SCAN", "program": "dft", "energy_above_hull_meV_per_atom": 0, "magnetic_order": "none"}, "notes_on_the_results": {"notes": ["The remaining notes are on the crystal's structure and ground state.", "Learned potentials relaxed some other structures of this formula and put them higher, and DFT didn't calculate them, so one may still be lower."]}, "run_times": {"this_property": ["r²SCAN relaxation in a fixed cell for the elastic constants, 5 runs (58 atoms, 3×3×3 k-mesh, 5 steps): 30 to 59 s each on 16 vCPUs, summing to 3.3 min.", "r²SCAN relaxation in a fixed cell for the elastic constants, 2 runs (58 atoms, 3×3×3 k-mesh): 3 s (2 steps) and 4 s (5 steps) on one H100 GPU.", "Together these used 53 vCPU-minutes and 7 s of an H100."]}}